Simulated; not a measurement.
{"formula": "Na5CuAs2", "space_group": "P6_3/mmc", "property": "orbital make-up of the electronic states", "method": {"name": "r²SCAN, with Löwdin's projections of the states", "program": "our DFT code", "known_error": "In our tests on 61 crystals, our DFT code and VASP agreed within 0.05 eV on a centre and 1 point on a share nine times in ten, but another choice of orbitals often changes a share by 10 to 60% of itself, and typically moves a centre by 0.1 eV, or by 0.3 for an early metal's d and 0.7 for a metal's p."}, "notes": ["Our DFT code projects the states on free atoms' orbitals, made orthogonal by Löwdin's method, and our own script averages over energy, so counts and shares are approximate.", "A shell's centre is the mean energy of the middle 80% of its filled states, over all its element's atoms, and its marks are the means around their 10% and 90% points. Its count includes its share of the bonds, so a formally empty shell has one too.", "Energies are from the valence-band top, and states are counted down to −12 eV, or −17 for As 4s and As 4p. A shell may have gaps between its marks, so its centre is a mean and needn't be a level. Weight in a distant band can pull a mark far out, and the centre too.", "The shares of the highest filled and the lowest empty state are means over any states that are degenerate with them. Those within 0.3 eV can differ, since a flatter band nearby can outweigh that state."], "caution": "Some of these results are doubtful; see the notes after them.", "values": {"filled_shells": {"Cu 3d": {"electrons_per_atom": 9.8, "centre_eV": -2.53, "lower_mark_eV": -3.1, "upper_mark_eV": -1.6}, "As 4s": {"electrons_per_atom": 1.7, "centre_eV": -9.92, "lower_mark_eV": -10.2, "upper_mark_eV": -8.1}, "As 4p": {"electrons_per_atom": 4.7, "centre_eV": -1.63, "lower_mark_eV": -3.3, "upper_mark_eV": -0.4}}, "shares_within_0.3_eV_of_the_valence_band_top_percent": {"As 4p": 82, "Cu 3d": 14, "the rest": 4}, "shares_within_0.3_eV_of_the_conduction_band_bottom_percent": {"As 4s": 10, "As 4p": 9, "Cu 3d": 3, "the rest": 78}, "shares_of_the_highest_filled_state_percent": {"As 4p": 85, "Cu 3d": 13, "the rest": 2}, "shares_of_the_lowest_empty_state_percent": {"As 4s": 31, "Cu 3d": 11, "As 4p": 3, "the rest": 55}}, "structure": {"cell": {"a": 5.051, "c": 17.265}, "sites": [["Na", "2c", "1/3", "2/3", 0.25], ["Na", "4e", 0, 0, 0.1413], ["Na", "4f", "1/3", "2/3", 0.0518], ["Cu", "2d", "1/3", "2/3", 0.75], ["As", "4f", "1/3", "2/3", 0.6186]], "relaxed_in": "r²SCAN", "starting_structure": "a calculated one, made by putting other elements into a structure from the Materials Project or the Crystallography Open Database and relaxing it with the learned potential PET-OMat"}, "ground_state": {"method": "r²SCAN", "program": "our DFT code", "energy_above_hull_meV_per_atom": 19, "magnetic_order": "none"}, "notes_on_the_results": {"notes": ["The rest of the states lies in shells that aren't named, such as most elements' outer s, or in no orbital, as between the atoms. At the conduction-band bottom it is so large that the named shells are a poor description. Most metals' empty p shells aren't projected on, so their neighbours' counts and shares take in part of that weight.", "The remaining notes are on the crystal's structure and ground state.", "At its size, the gap in r²SCAN is typically 20 to 40% too narrow, by our tests, and can be under half the real one."]}, "run_times": {"this_property": ["Our DFT code, r²SCAN single point with density of states (16 atoms, 147 k-points, 676-point k-mesh for the density of states): 39 s on 16 vCPUs (Intel Xeon)."]}}